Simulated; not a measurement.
{"formula": "Zr2TiNi3PdAs4", "space_group": "Pm", "property": "orbital make-up of the electronic states", "method": {"name": "r²SCAN, with Löwdin's projections of the states", "program": "our DFT code", "known_error": "In our tests on 61 crystals, our DFT code and VASP agreed within 0.05 eV on a centre and 1 point on a share nine times in ten, but another choice of orbitals often changes a share by 10 to 60% of itself, and typically moves a centre by 0.1 eV, or by 0.3 for an early metal's d and 0.7 for a metal's p."}, "notes": ["Our DFT code projects the states on free atoms' orbitals, made orthogonal by Löwdin's method, and our own script averages over energy, so counts and shares are approximate.", "A shell's centre is the mean energy of the middle 80% of its filled states, over all its element's atoms, and its marks are the means around their 10% and 90% points. Its count includes its share of the bonds, so a formally empty shell has one too.", "Energies are from the Fermi level, and states are counted down to −12 eV, or −17 for Zr 4d, Ti 3d, As 4s and As 4p. A shell may have gaps between its marks, so its centre is a mean and needn't be a level. Weight in a distant band can pull a mark far out, and the centre too.", "Densities of states are of both spins, and are converged to about 5%, except beside narrow peaks and in dips. Those at the Fermi level are averaged over about 0.1 eV, so beside a steep edge they take in its tail.", "The rest of the states lies in shells that aren't named, such as most elements' outer s, or in no orbital, as between the atoms. Most metals' empty p shells aren't projected on, so their neighbours' counts and shares take in part of that weight."], "structure": {"cell": {"a": 6.428, "b": 3.822, "c": 7.218, "beta": 91.39}, "sites": [["Zr", "1a", 0, 0, 0], ["Zr", "1b", 0.4544, 0.5, 0.5201], ["Ti", "1a", 0.5111, 0, 0.1437], ["Ni", "1a", 0.1302, 0, 0.3796], ["Ni", "1a", 0.592, 0, 0.7782], ["Ni", "1b", 0.34, 0.5, 0.8876], ["Pd", "1b", 0.8348, 0.5, 0.2732], ["As", "1a", 0.2168, 0, 0.6998], ["As", "1a", 0.7474, 0, 0.4732], ["As", "1b", 0.2323, 0.5, 0.1983], ["As", "1b", 0.7088, 0.5, 0.9326]], "relaxed_in": "r²SCAN", "starting_structure": "a calculated one from the Open Quantum Materials Database"}, "values": {"filled_shells": {"Zr 4d": {"electrons_per_atom": 3.2, "centre_eV": -3.09, "lower_mark_eV": null, "upper_mark_eV": -0.7}, "Ti 3d": {"electrons_per_atom": 2.9, "centre_eV": -2.23, "lower_mark_eV": -5.9, "upper_mark_eV": -0.5}, "Ni 3d": {"electrons_per_atom": 8.9, "centre_eV": -2.27, "lower_mark_eV": -4.1, "upper_mark_eV": -1.0}, "Pd 4d": {"electrons_per_atom": 9.1, "centre_eV": -4.01, "lower_mark_eV": -5.7, "upper_mark_eV": -1.9}, "As 4s": {"electrons_per_atom": 1.6, "centre_eV": -12.22, "lower_mark_eV": -13.0, "upper_mark_eV": -8.4}, "As 4p": {"electrons_per_atom": 3.8, "centre_eV": -4.38, "lower_mark_eV": -6.4, "upper_mark_eV": -1.4}}, "states_at_the_fermi_level_per_eV_per_atom": 0.21, "mean_states_per_eV_per_atom_in_ranges_from_the_fermi_level": {"−1.5 to 0 eV": 0.64, "−0.3 to 0 eV": 0.19, "0 to 0.3 eV": 0.53, "0 to 1.5 eV": 0.64}, "shares_at_the_fermi_level_percent": {"Ni 3d": 28, "Ti 3d": 26, "Zr 4d": 24, "As 4p": 13, "Pd 4d": 4, "As 4s": 1, "the rest": 4}, "states_at_the_fermi_level_per_eV_per_atom_of_its_element": {"Zr 4d": 0.28, "Ti 3d": 0.6, "Ni 3d": 0.21, "Pd 4d": 0.085, "As 4s": 0.007, "As 4p": 0.075}}, "ground_state": {"method": "r²SCAN", "program": "our DFT code", "energy_above_hull_meV_per_atom": 42, "magnetic_order": "none"}, "repeats": [{"of": "the analysis of the shells", "report": ["Where the record gives no value, any figure that this repeat has for it isn't a value either.", "Our own script projected VASP's r²SCAN states of our DFT code's structure on free atoms' orbitals, made orthogonal by Löwdin's method, so counts and shares are approximate.", "Filled states per atom, of the shells that this analysis covers, with their centre, and in brackets their mean energies around the 10% and the 90% mark: Zr 4d, 3.2 electrons at −3.08 eV (−7.92 to −0.74); Ti 3d, 2.9 electrons at −2.22 eV (−5.87 to −0.55); Ni 3d, 8.9 electrons at −2.27 eV (−4.09 to −1.02); Pd 4d, 9.1 electrons at −4.01 eV (−5.71 to −1.93); As 4s, 1.6 electrons at −12.23 eV (−13.05 to −8.61); As 4p, 3.8 electrons at −4.38 eV (−6.44 to −1.44).", "Energies are from the Fermi level, and states are counted down to −12 eV, or −17 for Zr 4d, Ti 3d, As 4s and As 4p. A shell may have gaps between its marks, and a little weight in a distant band can pull either one far out."]}, {"of": "the analysis of the Fermi level", "report": ["Where the record gives no value, any figure that this repeat has for it isn't a value either.", "Our own script projected VASP's r²SCAN states of our DFT code's structure on free atoms' orbitals, made orthogonal by Löwdin's method, so counts and shares are approximate.", "States at the Fermi level, per eV and per atom of each element: Zr 4d 0.282, Ti 3d 0.591, Ni 3d 0.212, Pd 4d 0.084, As 4s 0.006 and As 4p 0.075. So the states there are 25% Zr 4d, 26% Ti 3d, 28% Ni 3d, 4% Pd 4d, 1% As 4s, 13% As 4p and 4% in other orbitals.", "All the states, of both spins, per eV and atom: 0.209 at the Fermi level. Below it they average 0.185 over 0.3 eV and 0.638 over 1.5 eV, and above it 0.533 and 0.637.", "Within 1.5 eV of the Fermi level, and averaged over about 0.1 eV, that density is highest (1.08) at −0.70 eV. It is lowest (0.17) at −0.10 eV."]}], "notes_on_the_results": {"notes": ["Part of Zr 4d lies far down, among the s bands, which pull its lower mark down to −8.0 eV, so that isn't given as a value.", "Within 1.5 eV of the Fermi level the density of states, per eV and atom and averaged over about 0.1 eV, is highest (1.07) at −0.70 eV. Within 1.5 eV of the Fermi level it is lowest (0.17) at −0.10 eV."]}, "run_times": {"this_property": ["Our DFT code, r²SCAN single point with density of states (11 atoms, 270 k-points, 1,530-point k-mesh for the density of states): 82 s on 16 vCPUs (AMD EPYC)."]}}